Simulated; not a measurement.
{"formula": "Mg3Al14O24", "space_group": "Cm", "property": "point defect", "of": {"defect": "Mg vacancy", "site": ["Mg", "2a", 0.5067, 0, 0.755]}, "method": {"name": "HSE06 supercell at one k-point, with the atoms held where r²SCAN left them after a search in PBEsol, and corrected for its size", "program": "VASP 6.6.1, with our DFT code for the band gap and the permittivities, and pydefect 0.10.1 for the correction", "known_error": "This sort of defect wasn't checked systematically, but donors' levels deeper than 0.1 eV were 0.3 eV from measured ones on average, and anion vacancies' 0.5 eV; it binds localised holes less deeply than our study in r²SCAN, by up to 2 eV in the widest gaps."}, "notes": ["At a charge of 0 or above, the vacancy's holes can bond the anions around it in many ways. So further starting structures brought those anions together, or moved one towards the empty site. The most promising new structures, if any, were also relaxed in r²SCAN, and count where it finds them clearly lower. A still lower one isn't ruled out.", "Only the nearest neighbours are listed, so longer bonds may be left out.", "The remaining notes are on the crystal's structure and ground state.", "The gap in r²SCAN is typically 20 to 30% too narrow, by our tests."], "caution": "Some of these results are doubtful; see the notes after them.", "values": {"host_band_gap_eV": 6.43, "stable_charges": [2, 1, -1, -2], "further_charges_may_be_stable": true, "transition_levels": [{"charges": "+2/+1", "above_valence_band_eV": 0.74, "below_conduction_band_eV": 5.7}, {"charges": "+1/-1", "above_valence_band_eV": 1.01, "below_conduction_band_eV": 5.43}, {"charges": "-1/-2", "above_valence_band_eV": 1.12, "below_conduction_band_eV": 5.31}]}, "structure": {"cell": {"a": 18.573, "b": 5.679, "c": 8.019, "beta": 114.62}, "sites": [["Mg", "2a", 0, 0, 0], ["Mg", "2a", 0.1724, 0, 0.4174], ["Mg", "2a", 0.5067, 0, 0.755], ["Al", "2a", 0.0913, 0, 0.7106], ["Al", "2a", 0.3333, 0, 0.3383], ["Al", "2a", 0.4166, 0, 0.0467], ["Al", "2a", 0.588, 0, 0.2076], ["Al", "2a", 0.668, 0, 0.672], ["Al", "2a", 0.752, 0, 0.3736], ["Al", "2a", 0.8396, 0, 0.0851], ["Al", "2a", 0.9195, 0, 0.5448], ["Al", "4b", 0.004, 0.2481, 0.3804], ["Al", "4b", 0.1732, 0.2453, 0.0374], ["Al", "4b", 0.3337, 0.242, 0.7231], ["O", "2a", 0.0773, 0, 0.462], ["O", "2a", 0.0963, 0, 0.953], ["O", "2a", 0.2467, 0, 0.1356], ["O", "2a", 0.2669, 0, 0.6333], ["O", "2a", 0.4134, 0, 0.8079], ["O", "2a", 0.4235, 0, 0.2989], ["O", "2a", 0.5816, 0, 0.4526], ["O", "2a", 0.5979, 0, 0.9872], ["O", "2a", 0.7517, 0, 0.1263], ["O", "2a", 0.7557, 0, 0.6238], ["O", "2a", 0.9064, 0, 0.7604], ["O", "2a", 0.9242, 0, 0.3048], ["O", "4b", 0.0005, 0.2216, 0.608], ["O", "4b", 0.0052, 0.2798, 0.151], ["O", "4b", 0.1614, 0.2519, 0.7937], ["O", "4b", 0.1711, 0.2807, 0.279], ["O", "4b", 0.3358, 0.2706, 0.4615], ["O", "4b", 0.3471, 0.2528, 0.9654]], "relaxed_in": "r²SCAN", "starting_structure": "a calculated one from the Materials Project"}, "ground_state": {"method": "r²SCAN", "program": "our DFT code", "energy_above_hull_meV_per_atom": 21, "magnetic_order": "none"}, "notes_on_the_results": {"notes": ["Charges from +2 to −2 were calculated, in a supercell of 82 atoms whose images lie 9.7 Å apart. There, at one mean-value k-point, away from Γ, VASP relaxed 40 defect structures with PBEsol, and then, with r²SCAN, the best at each charge that the defect held. A relaxation stops, often at its first step in the second functional, once it is predicted to gain under 4 meV more in the first or 8 meV in the second, and that gain is counted. One that runs out of steps may have up to 50 meV left. The size correction (after Kumagai and Oba) uses a static permittivity of 8.1 to 8.6 by axis. Of three sites it is on the one that is lowest at a charge of −2, by 0.01 and 0.45 eV in PBEsol. Its other charges were started only there, and on another site its levels may differ.", "VASP then ran HSE06 on five of the defect's structures and on the perfect cell, with the atoms held. Those are the states that were stable in r²SCAN or might become so, and the hybrid hasn't tested any other charge. The valence-band top is the perfect cell's highest level, moved by r²SCAN's step from its k-point to the true top, and the gap of 6.4 eV is HSE06's by our DFT code.", "A hybrid can put a charge's structures and spins in another order than r²SCAN does, and tends to favour bonds between anions. So any other one that r²SCAN had relaxed was to be repeated too, if by r²SCAN's differences of energy it would come within 0.2 eV of being stable in HSE06, or within 0.8 eV where it has more such bonds than r²SCAN's choice. That added two runs, at a charge of +2 and −1. For the charge of +2, a state with one more such bond and no unpaired electron lies 0.24 eV below the first one that HSE06 ran, and takes its place. r²SCAN had put it 0.11 eV above its own choice.", "As the Fermi level rises through the gap, the defect's charge goes from +2 to +1, then −1, then −2. (+2/+1) lies 0.74 eV above the valence-band top and 5.70 eV below the conduction-band bottom. (+1/−1) lies 1.01 eV above the valence-band top and 5.43 eV below the conduction-band bottom. It takes more than one electron at once, but there the charge 0 lies 0.01 eV higher, so near that a negative U isn't shown. (−1/−2) lies 1.12 eV above the valence-band top and 5.31 eV below the conduction-band bottom.", "Counting from the valence-band top, the study from r²SCAN's energies, in the same gap, has (+2/−1) unsettled at 0.62 eV; (−1/−2) at 2.07 eV. That study's energy at a charge of −1 isn't plain r²SCAN's, whose self-interaction tends to spread a carrier. The trapped hole's energy is taken from its orbital, as calculated in the same structure without that carrier.", "At a charge of −2, one Mg atom nearby moves 1.8 Å, to lie between two empty sites, and then has 6 O at 2.06 to 2.17 Å. At a charge of −1, with one unpaired electron and 79% of the atoms' spin on one O, one Mg atom nearby moves 1.8 Å, to lie between two empty sites, and then has 6 O at 2.08 to 2.18 Å. At a charge of +1, with one unpaired electron and 73% of the atoms' spin on one O, one O atom nearby moves 1.6 Å, into the empty site, and then has 1 O at 1.37 Å. At a charge of +2, one O atom nearby moves 2.0 Å, into the empty site, and then has 2 O at 1.49 Å.", "At a charge of +1, HSE06 leaves a force of 1.4 eV/Å, net of any in the perfect cell, on an atom, so that state might gain up to some tenths of an eV by relaxing. With self-interaction taken out, the study in r²SCAN traps a hole 2.07 eV from the valence-band top, at a charge of −1. Methods can differ by half an eV or more on such a carrier, even on one structure.", "In the study in r²SCAN, the last hole at a charge of +2 is bound hardly more deeply, if at all, than one that traps itself in the perfect crystal, which gains 1.22 eV with its self-interaction avoided. So it may belong or pass to the host, and that charge may not be stable. HSE06 often makes so wide a gap too narrow, by a few tenths of an eV or, in the widest, by over 2 eV, so levels may lie further from one edge or both than is given, and one just inside the true gap may be missed."]}, "run_times": {"this_property": ["Our DFT code, r²SCAN single point (41 atoms, 24 k-points): 41 s on 4 vCPUs (Intel Xeon).", "Our DFT code, HSE06 single point (41 atoms, 16 k-points): 83 s on 16 vCPUs (AMD EPYC).", "Our DFT code, r²SCAN single point with band energies (41 atoms, 48 k-points, bands at 4 k-points): 14 s on 16 vCPUs (AMD EPYC).", "Our DFT code, r²SCAN DFPT Γ-point phonons, permittivity and Born charges with their ground state (41 atoms, 24 k-points, further k-points of its own for the field's response): 1.9 min on 16 vCPUs (AMD EPYC).", "pydefect, finite-size charge corrections, 48 runs: 1 to 4 s each on 4 vCPUs (AMD EPYC), summing to 1.7 min.", "Its runs, timed or not, include those on the perfect crystal, and the semilocal search for the defect's structures."]}}